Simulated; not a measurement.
{"formula": "Cu2FeGeSe4", "space_group": "I-42m", "property": "orbital make-up of the electronic states", "method": {"name": "r²SCAN, with Löwdin's projections of the states", "program": "our DFT code", "known_error": "In our tests on 61 crystals, our DFT code and VASP agreed within 0.05 eV on a centre and 1 point on a share nine times in ten, but another choice of orbitals often changes a share by 10 to 60% of itself, and typically moves a centre by 0.1 eV, or by 0.3 for an early metal's d and 0.7 for a metal's p."}, "notes": ["Our DFT code projects the states on free atoms' orbitals, made orthogonal by Löwdin's method, and our own script averages over energy, so counts and shares are approximate.", "A shell's centre is the mean energy of the middle 80% of its filled states, over all its element's atoms, and its marks are the means around their 10% and 90% points. Its count includes its share of the bonds, so a formally empty shell has one too.", "Energies are from the valence-band top, and states are counted down to −12 eV, or −17 for Ge 4s, Ge 4p and Se 4p. A shell may have gaps between its marks, so its centre is a mean and needn't be a level. Weight in a distant band can pull a mark far out, and the centre too.", "The shares of the highest filled and the lowest empty state are means over any states that are degenerate with them. Those within 0.3 eV can differ, since a flatter band nearby can outweigh that state.", "The rest of the states lies in shells that aren't named, such as most elements' outer s, or in no orbital, as between the atoms. Most metals' empty p shells aren't projected on, so their neighbours' counts and shares take in part of that weight.", "These states are calculated without spin–orbit coupling, which would split Se 4p.", "The remaining notes are on the crystal's structure and ground state.", "r²SCAN can choose the wrong magnetic order, or give one to a crystal that really has none."], "caution": "The crystal's structure or ground state is in some doubt; see the notes after the results.", "values": {"filled_shells": {"Cu 3d": {"electrons_per_atom": 9.8, "centre_eV": -2.04, "lower_mark_eV": -3.8, "upper_mark_eV": -0.9}, "Fe 3d": {"electrons_per_atom": 6.4, "centre_eV": -3.08, "lower_mark_eV": -4.9, "upper_mark_eV": -0.5}, "Ge 4s": {"electrons_per_atom": 1.4, "centre_eV": -9.79, "lower_mark_eV": -14.8, "upper_mark_eV": -4.8}, "Ge 4p": {"electrons_per_atom": 2.2, "centre_eV": null, "lower_mark_eV": null, "upper_mark_eV": -1.8}, "Se 4p": {"electrons_per_atom": 4.7, "centre_eV": -3.79, "lower_mark_eV": -6.0, "upper_mark_eV": -0.9}}, "shares_within_0.3_eV_of_the_valence_band_top_percent": {"Fe 3d": 40, "Se 4p": 31, "Cu 3d": 23, "Ge 4p": 2, "Ge 4s": 1, "the rest": 4}, "shares_within_0.3_eV_of_the_conduction_band_bottom_percent": {"Fe 3d": 56, "Se 4p": 22, "Ge 4s": 8, "Cu 3d": 5, "Ge 4p": 1, "the rest": 8}, "shares_of_the_highest_filled_state_percent": {"Se 4p": 49, "Cu 3d": 30, "Fe 3d": 15, "Ge 4p": 1, "the rest": 4}, "shares_of_the_lowest_empty_state_percent": {"Se 4p": 39, "Fe 3d": 28, "Ge 4s": 16, "Cu 3d": 8, "Ge 4p": 1, "the rest": 8}}, "structure": {"cell": {"a": 5.61, "c": 11.011}, "sites": [["Cu", "4d", 0, 0.5, 0.25], ["Fe", "2a", 0, 0, 0], ["Ge", "2b", 0, 0, 0.5], ["Se", "8i", 0.2519, 0.2519, 0.1279]], "relaxed_in": "r²SCAN", "starting_structure": "a calculated one from the Materials Project"}, "ground_state": {"method": "r²SCAN", "program": "our DFT code", "energy_above_hull_meV_per_atom": 13, "magnetic_order": "antiferromagnetic"}, "notes_on_the_results": {"notes": ["Part of Ge 4p lies far down, among the s bands, which pull its lower mark down to −13.9 eV, and can pull its centre too, which comes out at −6.00 eV, so neither is given as a value.", "The remaining notes are on the crystal's structure and ground state.", "Without a U, the gap in r²SCAN of a compound with moments on an open d shell can be several times too narrow."]}, "run_times": {"this_property": ["Our DFT code, r²SCAN single point with density of states (16 atoms, 6×6×6 k-mesh, 11×11×11 k-mesh for the density of states, spin-polarised): 5.3 min on 16 vCPUs (AMD EPYC)."]}}